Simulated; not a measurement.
{"formula": "AmZrO3", "space_group": "Pnma", "property": "Bader charges", "method": {"name": "r²SCAN, with Bader's analysis of the density", "program": "our DFT code", "known_error": "In our tests on over 100 crystals, our DFT code's and VASP's mean charges of an element differed by 0.01 e in the median, and by about 0.3 e at most, in perchlorates, where our DFT code's match a calculation with all the electrons."}, "notes": ["A Bader charge is not an oxidation state: in a salt it's usually smaller, and in an alloy it also counts how the atoms share the space.", "Our own script averages the atoms' charges, and gives any maximum of the density on a bond between two like atoms of a non-metal or metalloid to those atoms.", "The values leave out spin–orbit coupling.", "The remaining notes are on the crystal's structure and ground state.", "Nearly all the compounds of Am from which the hull is built are copies of like elements' compounds, so a missing competing phase is likelier than usual.", "A partly filled 5f shell has several states in r²SCAN, and a calculation can end in one that is up to 0.1 eV per atom above the lowest, with another gap and another ranking of the magnetic orders. In our tests against measurement, r²SCAN bound trivalent americium too weakly, by about 0.8 eV for each Am atom, and tetravalent by 0.4. So it can make americium divalent where it really isn't.", "The ground state's moments on americium are the spins alone, without the orbital moments that spin–orbit coupling brings. In trivalent americium, the usual kind, the orbital moment cancels the spin, so americium may really have no moment.", "r²SCAN puts the filled 5f levels of americium too high and the empty ones too low, so the real gap may be much wider than r²SCAN's, as it was by 1.5 to 2 eV in our tests of three dioxides.", "The ground state's two gaps alone don't show whether spin–orbit coupling has inverted the bands.", "With spin–orbit coupling a gap in r²SCAN is usually too narrow, unless the bands are inverted, so it needn't be nearer the real one than the gap without.", "r²SCAN can choose the wrong magnetic order, or give one to a crystal that really has none."], "values": {"mean_charges_e": {"Am": 1.63, "Zr": 2.57, "O": -1.4}, "mean_basin_volumes_Å3": {"Am": 19.5, "Zr": 10.1, "O": 13.1}}, "structure": {"cell": {"a": 5.858, "b": 8.18, "c": 5.76}, "sites": [["Am", "4c", 0.0454, 0.25, 0.4855], ["Zr", "4a", 0, 0, 0], ["O", "4c", 0.4768, 0.25, 0.592], ["O", "8d", 0.2131, 0.5497, 0.712]], "relaxed_in": "r²SCAN", "starting_structure": "a guess, made by putting other elements into another crystal's structure, with its cell estimated from like compounds, by learned potentials and a fit to DFT's volumes"}, "ground_state": {"method": "r²SCAN", "program": "our DFT code", "energy_above_hull_meV_per_atom": 0, "magnetic_order": "antiferromagnetic"}, "run_times": {"this_property": ["Our DFT code, r²SCAN single point with Bader charges (20 atoms, 150 k-points, spin-polarised): 57 s on 16 vCPUs (Intel Xeon)."]}}